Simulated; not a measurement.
{"formula": "Y3Cu4Au2", "space_group": "C2/m", "property": "relaxed structure and formation energy", "method": {"name": "r²SCAN", "program": "our DFT code", "known_error": "On alloys and other crystals with few anions or none in our tests, it missed measured formation enthalpies by 0.05 eV per atom and volumes by 1.5% on average. Its competing phases and elements may have used any of our builds. Put on one zero, their energies agreed within 0.13 meV per atom in nine of ten, but about one magnetic run in fifty ended in another state."}, "notes": ["A learned potential took the relaxation's first steps, and DFT finished it. No distortion of lower symmetry was looked for, except any that an order of spins or orbitals brings, so the crystal may be unstable against one.", "The values with spin–orbit coupling rest on a further run, with no atom moved. All the others leave it out. In our tests on six compounds, our DFT code and VASP differed by 0.01 eV per atom on average in the coupling's effect on the formation energy.", "The hull is built from a list of measured and predicted phases of these elements, in the same method. Most of those were relaxed by a learned potential and then loosely by DFT, which in a few left the potential's cell as it was.", "In our tests the cohesive energies of 22 transition metals missed by 0.4 eV per atom on average, and a compound carries its elements' errors in proportion.", "The states at the Fermi level are averaged over about 0.1 eV.", "A label such as Y1 counts that element's sites, in the structure's order.", "The formation energy is relative to hcp Y (ferromagnetic in r²SCAN, unlike the real metal; the moments lower that metal by about 40 meV per Y atom), fcc Cu and fcc Au.", "Our list of phases has no other structure of this formula, so none was compared."], "values": {"formation_energy_eV_per_atom": -0.48, "energy_above_hull_meV_per_atom": 58, "cohesive_energy_eV_per_atom": 4.34, "band_gap_eV": 0.0, "states_at_fermi_level_per_eV_per_atom": 0.54, "unenhanced_sommerfeld_coefficient_mJ_per_K2_per_mol_of_atoms": 1.28, "density_g_per_cm3": 8.71, "volume_Å3_per_atom": 19.38, "magnetic_order": "none", "formation_energy_with_spin_orbit_eV_per_atom": -0.498, "band_gap_with_spin_orbit_eV": 0.0, "states_at_fermi_level_with_spin_orbit_per_eV_per_atom": 0.56, "dimensions_of_bonding": 3, "is_polar": false, "nearest_neighbours_Å": {"Cu–Cu": 2.39, "Cu–Au": 2.56, "Y–Cu": 2.97}, "neighbours": {"Y1": "8 Cu (2 at 3.01, 4 at 3.12 and 2 at 3.16 Å), 4 Au at 3.07 Å and 2 Y at 3.57 Å", "Y2": "8 Cu at 2.97 to 3.20 Å, 4 Au (2 at 3.06, 1 at 3.10 and 1 at 3.14 Å) and 2 Y at 3.53 and 3.57 Å", "Cu1": "1 Cu at 2.39 Å, 2 Au at 2.56 Å and 6 Y (4 at 3.03, 1 at 3.16 and 1 at 3.20 Å)", "Cu2": "2 Cu at 2.41 Å, 1 Au at 2.58 Å and 6 Y at 2.97 to 3.12 Å", "Au": "3 Cu (2 at 2.56 and 1 at 2.58 Å) and 6 Y at 3.06 to 3.14 Å"}, "lowest_mixture_of_other_formulas": [{"formula": "YAu", "space_group": "Cmcm", "share_of_atoms": 0.444, "formation_energy_eV_per_atom": -0.957, "structure_is_from": "the Materials Project"}, {"formula": "YCu5", "space_group": "P6/mmm", "share_of_atoms": 0.444, "formation_energy_eV_per_atom": -0.194, "structure_is_from": "the Materials Project"}, {"formula": "YCu2", "space_group": "Imma", "share_of_atoms": 0.111, "formation_energy_eV_per_atom": -0.244, "structure_is_from": "the Materials Project"}], "energy_above_that_mixture_meV_per_atom": 58}, "structure": {"cell": {"a": 10.425, "b": 4.312, "c": 8.358, "beta": 111.83}, "sites": [["Y", "2a", 0, 0, 0], ["Y", "4i", 0.3373, 0, 0.3288], ["Cu", "4i", 0.0561, 0, 0.3989], ["Cu", "4i", 0.2722, 0, 0.9508], ["Au", "4i", 0.3826, 0, 0.7214]], "relaxed_in": "r²SCAN", "before_relaxation": {"source": "a calculated one from the Alexandria database", "space_group": "C2/m", "cell": {"a": 10.419, "b": 4.425, "c": 8.357, "beta": 112.11}, "sites": [["Y", "2a", 0, 0, 0], ["Y", "4i", 0.3365, 0, 0.3292], ["Cu", "4i", 0.0562, 0, 0.3971], ["Cu", "4i", 0.272, 0, 0.9522], ["Au", "4i", 0.3836, 0, 0.721]]}}, "notes_on_the_results": {"notes": ["No lower state came from starting with parallel or opposed spins."]}, "run_times": {"relaxation_and_ground_state": ["The learned potential PET-MAD, first guess at the structure, which DFT may not use (9 atoms): 14 s on 4 vCPUs (AMD EPYC).", "Our DFT code, r²SCAN single point, 3 runs (9 atoms): from 12 s (192 k-points, light settings) to 18 s (64 k-points, spin-polarised) on 4 vCPUs (AMD EPYC), summing to 46 s.", "Our DFT code, r²SCAN single point, 10 runs: from 7 s (9 atoms, 192 k-points, spin-polarised, light settings) to 25 s (18 atoms, 96 k-points, spin-polarised, light settings) on 16 vCPUs (AMD EPYC), summing to 2.3 min.", "Our DFT code, r²SCAN relaxation, 2 runs (9 atoms): 14 s (240 k-points, 5 steps) and 21 s (576 k-points, 4 steps) on 16 vCPUs (AMD EPYC).", "Our DFT code, r²SCAN single point with band energies (9 atoms, 288 k-points, bands at 414 k-points): 18 s on 16 vCPUs (AMD EPYC).", "Our DFT code, r²SCAN single point with density of states (9 atoms, 98 k-points, 784-point k-mesh for the density of states): 14 s on 16 vCPUs (AMD EPYC).", "Our DFT code, r²SCAN+SOC single point with density of states (9 atoms, 98 k-points, 784-point k-mesh for the density of states): 34 s on 16 vCPUs (AMD EPYC).", "Together these used 67 vCPU-minutes."]}}